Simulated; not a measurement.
{"formula": "C16H19I3N2", "space_group": "C2/m", "property": "electric field gradients and quadrupole couplings", "method": {"name": "r²SCAN+rVV10", "program": "dft", "known_error": "In our tests on 74 crystals, 83 quadrupole couplings of various elements lay typically 10% from the measured ones, and within 25% four times in five, though small ones can be far off."}, "notes": ["The gradients are for atoms at rest. Vzz is the tensor's principal value of largest size. A coupling is the size of eQVzz/h, for the isotope's tabulated quadrupole moment Q (Stone, IAEA, INDC(NDS)-0833, 2021). A site's number counts its element's sites in the structure's order.", "Spin–orbit coupling is left out, which can move the gradients at and beside I. In our tests it moved some heavy elements' by next to nothing, and Bi's in Bi₂Se₃ by over half.", "Our tests had no ²H, and no ¹⁴N in a molecule. Where water or a CH₃, NH₃ or NH₄ group turns, a measured coupling is an average, and can be far smaller."], "caution": "Some of these results are doubtful; see the notes after them.", "structure": {"cell": {"a": 19.855, "b": 6.525, "c": 14.29, "beta": 95.52}, "sites": [["C", "4i", 0.1334, 0, 0.2135], ["C", "4i", 0.1614, 0, 0.3072], ["C", "4i", 0.1752, 0, 0.1426], ["C", "4i", 0.2302, 0, 0.3249], ["C", "4i", 0.2461, 0, 0.1613], ["C", "4i", 0.2708, 0, 0.9963], ["C", "4i", 0.2774, 0, 0.8273], ["C", "4i", 0.2919, 0, 0.0901], ["C", "4i", 0.3115, 0, 0.7483], ["C", "4i", 0.3112, 0, 0.9189], ["C", "4i", 0.3445, 0, 0.2795], ["C", "4i", 0.3796, 0, 0.5852], ["C", "4i", 0.3831, 0, 0.7559], ["C", "4i", 0.3826, 0, 0.9261], ["C", "4i", 0.4177, 0, 0.8476], ["C", "4i", 0.4902, 0, 0.6856], ["H", "4i", 0.079, 0, 0.1968], ["H", "4i", 0.1303, 0, 0.3654], ["H", "4i", 0.1533, 0, 0.0704], ["H", "4i", 0.2168, 0, 0.9749], ["H", "4i", 0.2225, 0, 0.8195], ["H", "4i", 0.2556, 0, 0.3954], ["H", "4i", 0.283, 0, 0.6799], ["H", "4i", 0.3456, 0, 0.1119], ["H", "4i", 0.3539, 0, 0.3555], ["H", "4i", 0.4112, 0, 0.9947], ["H", "4i", 0.4156, 0, 0.5325], ["H", "4i", 0.4724, 0, 0.8566], ["H", "4i", 0.4931, 0, 0.3847], ["H", "8j", 0.0106, 0.3633, 0.7227], ["H", "8j", 0.1333, 0.3629, 0.7486], ["H", "8j", 0.1523, 0.3637, 0.4257], ["N", "4i", 0.2714, 0, 0.2545], ["N", "4i", 0.4168, 0, 0.6777], ["I", "2a", 0, 0, 0], ["I", "2c", 0, 0, 0.5], ["I", "4i", 0.0757, 0, 0.8348], ["I", "4i", 0.1431, 0, 0.5789]], "relaxed_in": "r²SCAN+rVV10", "starting_structure": "a measured one from the Crystallography Open Database"}, "values": {"sites": {"C1": {"Vzz_1e21_V_per_m2": 4.01, "asymmetry": 0.09}, "C2": {"Vzz_1e21_V_per_m2": 2.61, "asymmetry": 0.1}, "C3": {"Vzz_1e21_V_per_m2": 2.78, "asymmetry": 0.38}, "C4": {"Vzz_1e21_V_per_m2": -3.22, "asymmetry": 0.39}, "C5": {"Vzz_1e21_V_per_m2": -3.17, "asymmetry": 0.46}, "C6": {"Vzz_1e21_V_per_m2": 3.92, "asymmetry": 0.15}, "C7": {"Vzz_1e21_V_per_m2": 3.38, "asymmetry": 0.19}, "C8": {"Vzz_1e21_V_per_m2": -1.38, "asymmetry": 0.81}, "C9": {"Vzz_1e21_V_per_m2": 1.78, "asymmetry": 0.58}, "C10": {"Vzz_1e21_V_per_m2": 1.85, "asymmetry": 0.29}, "C11": {"Vzz_1e21_V_per_m2": 3.92, "asymmetry": 0.0}, "C12": {"Vzz_1e21_V_per_m2": 3.04, "asymmetry": 0.05}, "C13": {"Vzz_1e21_V_per_m2": -2.73, "asymmetry": 0.83}, "C14": {"Vzz_1e21_V_per_m2": 3.19, "asymmetry": 0.13}, "C15": {"Vzz_1e21_V_per_m2": 1.91, "asymmetry": 0.5}, "C16": {"Vzz_1e21_V_per_m2": 3.17, "asymmetry": 0.01}, "H1": {"Vzz_1e21_V_per_m2": 2.79, "asymmetry": 0.04, "isotope": "2H", "quadrupole_coupling_size_MHz": 0.193, "highest_NQR_line_MHz": 0.147}, "H2": {"Vzz_1e21_V_per_m2": 2.85, "asymmetry": 0.06, "isotope": "2H", "quadrupole_coupling_size_MHz": 0.197, "highest_NQR_line_MHz": 0.151}, "H3": {"Vzz_1e21_V_per_m2": 2.88, "asymmetry": 0.08, "isotope": "2H", "quadrupole_coupling_size_MHz": 0.199, "highest_NQR_line_MHz": 0.153}, "H4": {"Vzz_1e21_V_per_m2": 2.77, "asymmetry": 0.08, "isotope": "2H", "quadrupole_coupling_size_MHz": 0.191, "highest_NQR_line_MHz": 0.147}, "H5": {"Vzz_1e21_V_per_m2": 2.79, "asymmetry": 0.06, "isotope": "2H", "quadrupole_coupling_size_MHz": 0.193, "highest_NQR_line_MHz": 0.147}, "H6": {"Vzz_1e21_V_per_m2": 2.84, "asymmetry": 0.1, "isotope": "2H", "quadrupole_coupling_size_MHz": 0.196, "highest_NQR_line_MHz": 0.152}, "H7": {"Vzz_1e21_V_per_m2": 2.92, "asymmetry": 0.09, "isotope": "2H", "quadrupole_coupling_size_MHz": 0.202, "highest_NQR_line_MHz": 0.156}, "H8": {"Vzz_1e21_V_per_m2": 2.92, "asymmetry": 0.12, "isotope": "2H", "quadrupole_coupling_size_MHz": 0.202, "highest_NQR_line_MHz": 0.157}, "H9": {"Vzz_1e21_V_per_m2": 2.81, "asymmetry": 0.12, "isotope": "2H", "quadrupole_coupling_size_MHz": 0.194, "highest_NQR_line_MHz": 0.151}, "H10": {"Vzz_1e21_V_per_m2": 2.88, "asymmetry": 0.07, "isotope": "2H", "quadrupole_coupling_size_MHz": 0.199, "highest_NQR_line_MHz": 0.153}, "H11": {"Vzz_1e21_V_per_m2": 2.82, "asymmetry": 0.1, "isotope": "2H", "quadrupole_coupling_size_MHz": 0.195, "highest_NQR_line_MHz": 0.151}, "H12": {"Vzz_1e21_V_per_m2": 2.92, "asymmetry": 0.1, "isotope": "2H", "quadrupole_coupling_size_MHz": 0.202, "highest_NQR_line_MHz": 0.156}, "H13": {"Vzz_1e21_V_per_m2": 2.82, "asymmetry": 0.1, "isotope": "2H", "quadrupole_coupling_size_MHz": 0.195, "highest_NQR_line_MHz": 0.151}, "H14": {"Vzz_1e21_V_per_m2": 2.63, "asymmetry": 0.08, "isotope": "2H", "quadrupole_coupling_size_MHz": 0.182, "highest_NQR_line_MHz": 0.14}, "H15": {"Vzz_1e21_V_per_m2": 2.65, "asymmetry": 0.08, "isotope": "2H", "quadrupole_coupling_size_MHz": 0.183, "highest_NQR_line_MHz": 0.141}, "H16": {"Vzz_1e21_V_per_m2": 2.68, "asymmetry": 0.07, "isotope": "2H", "quadrupole_coupling_size_MHz": 0.185, "highest_NQR_line_MHz": 0.142}, "N1": {"Vzz_1e21_V_per_m2": -4.07, "asymmetry": 0.08, "isotope": "14N", "quadrupole_coupling_size_MHz": 2.01, "highest_NQR_line_MHz": 1.55}, "N2": {"Vzz_1e21_V_per_m2": -9.81, "asymmetry": 0.06, "isotope": "14N", "quadrupole_coupling_size_MHz": 4.85, "highest_NQR_line_MHz": 3.71}, "I1": {"Vzz_1e21_V_per_m2": 141, "asymmetry": 0.0, "Vzz_axis": "towards a neighbouring I", "isotope": "127I", "quadrupole_coupling_size_MHz": 2352, "highest_NQR_line_MHz": 706}, "I2": {"Vzz_1e21_V_per_m2": 143, "asymmetry": 0.01, "Vzz_axis": "towards a neighbouring I", "isotope": "127I", "quadrupole_coupling_size_MHz": 2383, "highest_NQR_line_MHz": 715}, "I3": {"Vzz_1e21_V_per_m2": 65.4, "asymmetry": 0.03, "Vzz_axis": "towards a neighbouring I", "isotope": "127I", "quadrupole_coupling_size_MHz": 1089, "highest_NQR_line_MHz": 327}, "I4": {"Vzz_1e21_V_per_m2": 71.8, "asymmetry": 0.03, "Vzz_axis": "along its bonds to H and I", "isotope": "127I", "quadrupole_coupling_size_MHz": 1195, "highest_NQR_line_MHz": 358}}}, "ground_state": {"method": "r²SCAN+rVV10", "program": "dft", "energy_above_hull_meV_per_atom": 175, "magnetic_order": "none"}, "notes_on_the_results": {"notes": ["By Löwdin's projections, I1's p orbital along the axis of Vzz holds 1.08 electrons, and the two across it 1.97 each on average; I2's p orbital along the axis of Vzz holds 1.07 electrons, and the two across it 1.98 each on average; I4's p orbital along the axis of Vzz holds 1.46 electrons, and the two across it 1.95 each on average. These counts move charge from anions to cations, so they compare only between sites with like neighbours, and to about 0.03 electron. In our tests such counts followed large changes of a gradient, but not always those of about 10%.", "Where the asymmetry is near 1, Vzz's sign and axis say little.", "The remaining notes are on the crystal's structure and ground state.", "In our tests on crystals of molecules, so narrow a gap in r²SCAN+rVV10 was typically 25 to 40% narrower than HSE06's, which may itself be too narrow."]}, "run_times": {"this_property": ["r²SCAN+rVV10 single point with electric field gradients (80 atoms, 48 k-points): 57 s on 16 vCPUs (Intel Xeon).", "r²SCAN+rVV10 single point (80 atoms, 48 k-points): 28 s on 16 vCPUs (AMD EPYC).", "Together these used 23 vCPU-minutes."]}}